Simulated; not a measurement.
{"material": "amorphous Hf₀.₈Mg₀.₂O₁.₁N₀.₄₇ on Si", "family": "amorphous insulators on silicon, germanium and other cubic channels", "design": {"channel": "Si", "host": "Hf", "guest": "Mg", "share": 0.2, "nitrogen": 0.3}, "what": "one periodic stack of amorphous Hf₀.₈Mg₀.₂O₁.₁N₀.₄₇ and Si(001), with two interfaces", "formula": "Hf37Mg9N26O60Si88", "method": "A stack is periodic, with two abrupt interfaces on Si(001), and has no native oxide, interlayer, hydrogen or fixed charge. The insulator has just enough extra anions to take the electrons of the faces' cut bonds. The insulator was melted and quenched between the faces by the learned potential PET-MAD, with every mass set to 25 u, under restraints that keep the channel whole, its back bonds free of anions, the anions apart and the film unpolarised. Then r²SCAN relaxed it for up to about eight steps at one k-point, with the channel's inner planes held, and lined up the two sides by the potentials at their atoms. The insulator's edges are medians over 6 cells of the glass alone, which PET-MAD quenched and r²SCAN relaxed. They are from PBE0 with 1/ε∞ of exact exchange, in one snapshot of PET-MAD's zero-point and 300 K vibrations. The channel's edges are HSE06's at r²SCAN's lattice, with the valence edge raised as spin–orbit coupling raises r²SCAN's. The code is our DFT code, but for the channel's lattice and spin–orbit shift and the glass's ε∞, which are VASP's.", "check_against_measurements": {"summary": "This method failed its check, against internal photoemission from one group on 12 channels and photoemission from seven groups on silicon. Between channels, a change in the insulator's conduction edge over the channel's valence edge was 0.68 eV off (root mean square), where 0.5 was allowed and predicting no change gives 0.70. A change of insulator was 0.69 eV off for electrons, against 0.64, and 0.87 for holes, against 0.92. Without silica, both were about twice as far off as predicting no change. Against internal photoemission, the conduction edges of insulators other than silica lay 0.5 eV too low on silicon, on average, and 0.5 eV too high on germanium. Barriers for holes were 0.7 eV too high on average, and Al₂O₃'s and HfO₂'s on silicon 0.9 to 2.3 eV too high. Nine of the alloy channels weren't compared, SiGe among them. The channel's gap, which the barrier for electrons subtracts, is unchecked, as are the density, the permittivity and the bonds.", "properties": {}}, "caveats": ["The potential feels no long-range field, and it sets where the ions near the interface end up, and so the interface's dipole. Melting eight pairs again in r²SCAN moved their mean barriers by up to 0.7 eV, and the standard errors leave that out.", "A stack has a gap if r²SCAN gives it over 0.3 eV at its one k-point. The others are averaged in, and the mean is unsound if they are the majority.", "By our own rule, a cell is partly crystallised if its cations' strongest Bragg peak is over half a perfect crystal's. Glassy ones have 0.15 to 0.4 of it, and some lie between.", "The hybrid's gaps of these glasses can miss those of real films by about 2 eV either way. Silica's is 9.9 eV against a measured 8.9 (Afanas'ev and Stesmans, 2000)."], "against_photoemission": "This very pair wasn't compared. In the check's HfO₂ on Si, the insulator's conduction edge over the channel's valence edge is 0.65 eV below the median of 3 series of measurements (whose values span 0.1 eV), and the barrier for holes is 1.12 eV above the median of 6 series of measurements (whose values span 0.6 eV). In the check's Hf₀.₉Si₀.₁O₂ on Si, the insulator's conduction edge over the channel's valence edge is 0.25 eV below one group's measured value, and the barrier for holes is 0.63 eV above one group's measured value. Nitrogen moves the valence edge, and this design may miss by another amount.", "this_stack": {"electron_barrier_ev": 1.346, "hole_barrier_ev": 2.021, "r2scan_gap_at_one_k_point_ev": 0.368}, "mean_of_all_stacks": {"electron_barrier_ev": 1.216, "hole_barrier_ev": 2.153, "percent_with_a_gap": 80.0}, "partly_crystallised": false, "strongest_bragg_peak_of_the_cations": 0.301, "mean_atom_of_the_channel_faces": {"bonds_to_insulator_anions": 1.875, "bonds_to_insulator_cations": 0.062, "bonds_along_the_face": 0.125, "share_with_under_four_bonds": 0.0}, "largest_force_left_ev_angstrom": 0.088, "quench_ps": 13.8, "structure_from_learned_potential": {"lattice_angstrom": [[10.88, 0.0, 0.0], [0.0, 10.88, 0.0], [0.0, 0.0, 29.919]], "sites_fractional": [["Si", 0.0394, 0.0454, 0.4541], ["Si", 0.1882, 0.2181, 0.458], ["Si", 0.9972, 0.4883, 0.4478], ["Si", 0.2621, 0.7913, 0.453], ["Si", 0.4867, 0.9919, 0.4498], ["Si", 0.7878, 0.2887, 0.4716], ["Si", 0.5002, 0.5265, 0.4532], ["Si", 0.7195, 0.7242, 0.4525], ["Si", 0.1215, 0.3649, 0.4039], ["Si", 0.3647, 0.137, 0.4127], ["Si", 0.1187, 0.8885, 0.4078], ["Si", 0.3627, 0.6333, 0.4075], ["Si", 0.6277, 0.3746, 0.4174], ["Si", 0.8715, 0.1367, 0.4157], ["Si", 0.6275, 0.878, 0.4071], ["Si", 0.8715, 0.6255, 0.408], ["Si", 0.9922, 0.2438, 0.3623], ["Si", 0.2532, 0.0059, 0.3638], ["Si", 0.9988, 0.7522, 0.3643], ["Si", 0.2481, 0.4979, 0.3631], ["Si", 0.5012, 0.2536, 0.3676], ["Si", 0.7561, 0.0056, 0.3657], ["Si", 0.4984, 0.7516, 0.3631], ["Si", 0.7462, 0.4952, 0.3651], ["Si", 0.125, 0.125, 0.3182], ["Si", 0.375, 0.375, 0.3182], ["Si", 0.125, 0.625, 0.3182], ["Si", 0.375, 0.875, 0.3182], ["Si", 0.625, 0.125, 0.3182], ["Si", 0.875, 0.375, 0.3182], ["Si", 0.625, 0.625, 0.3182], ["Si", 0.875, 0.875, 0.3182], ["Si", 0.0, 0.0, 0.2727], ["Si", 0.25, 0.25, 0.2727], ["Si", 0.0, 0.5, 0.2727], ["Si", 0.25, 0.75, 0.2727], ["Si", 0.5, 0.0, 0.2727], ["Si", 0.75, 0.25, 0.2727], ["Si", 0.5, 0.5, 0.2727], ["Si", 0.75, 0.75, 0.2727], ["Si", 0.125, 0.375, 0.2273], ["Si", 0.375, 0.125, 0.2273], ["Si", 0.125, 0.875, 0.2273], ["Si", 0.375, 0.625, 0.2273], ["Si", 0.625, 0.375, 0.2273], ["Si", 0.875, 0.125, 0.2273], ["Si", 0.625, 0.875, 0.2273], ["Si", 0.875, 0.625, 0.2273], ["Si", 0.0, 0.25, 0.1818], ["Si", 0.25, 0.0, 0.1818], ["Si", 0.0, 0.75, 0.1818], ["Si", 0.25, 0.5, 0.1818], ["Si", 0.5, 0.25, 0.1818], ["Si", 0.75, 0.0, 0.1818], ["Si", 0.5, 0.75, 0.1818], ["Si", 0.75, 0.5, 0.1818], ["Si", 0.125, 0.125, 0.1364], ["Si", 0.375, 0.375, 0.1364], ["Si", 0.125, 0.625, 0.1364], ["Si", 0.375, 0.875, 0.1364], ["Si", 0.625, 0.125, 0.1364], ["Si", 0.875, 0.375, 0.1364], ["Si", 0.625, 0.625, 0.1364], ["Si", 0.875, 0.875, 0.1364], ["Si", 0.0035, 0.0001, 0.0921], ["Si", 0.2493, 0.2503, 0.0897], ["Si", 0.0018, 0.4986, 0.0917], ["Si", 0.2436, 0.7548, 0.0919], ["Si", 0.5063, 0.9968, 0.0884], ["Si", 0.7405, 0.2491, 0.0877], ["Si", 0.5001, 0.4956, 0.0881], ["Si", 0.75, 0.7494, 0.0892], ["Si", 0.127, 0.3819, 0.0435], ["Si", 0.366, 0.1134, 0.0457], ["Si", 0.1201, 0.8763, 0.0441], ["Si", 0.3675, 0.6287, 0.0486], ["Si", 0.613, 0.3702, 0.0361], ["Si", 0.8695, 0.1098, 0.0474], ["Si", 0.6377, 0.8751, 0.0382], ["Si", 0.8728, 0.614, 0.0469], ["Si", 0.9656, 0.2652, 0.0066], ["Si", 0.2654, 0.9714, 0.9942], ["Si", 0.0005, 0.7369, 0.003], ["Si", 0.227, 0.5581, 0.9942], ["Si", 0.4777, 0.2259, 0.9939], ["Si", 0.8132, 0.9487, 0.9917], ["Si", 0.4765, 0.7648, 0.0042], ["Si", 0.7721, 0.4788, 0.9955], ["O", 0.0515, 0.1886, 0.9701], ["N", 0.8795, 0.3707, 0.9773], ["N", 0.1103, 0.5341, 0.4835], ["N", 0.3461, 0.6701, 0.8416], ["N", 0.2198, 0.7725, 0.5097], ["N", 0.171, 0.5164, 0.5737], ["O", 0.8095, 0.3848, 0.6412], ["Hf", 0.0559, 0.6302, 0.6143], ["Hf", 0.4733, 0.6975, 0.8946], ["N", 0.2747, 0.233, 0.6203], ["Hf", 0.1919, 0.3127, 0.9561], ["O", 0.5162, 0.6488, 0.7649], ["Hf", 0.9616, 0.9301, 0.8238], ["O", 0.6233, 0.3578, 0.6942], ["O", 0.4389, 0.7119, 0.5555], ["N", 0.7449, 0.2339, 0.5229], ["Hf", 0.6756, 0.9135, 0.8425], ["O", 0.4471, 0.7358, 0.6509], ["O", 0.5687, 0.1324, 0.965], ["Mg", 0.7107, 0.1406, 0.9244], ["Hf", 0.1646, 0.6867, 0.8084], ["Hf", 0.1089, 0.8799, 0.5518], ["Hf", 0.2587, 0.5847, 0.5178], ["Hf", 0.6428, 0.3901, 0.8589], ["O", 0.9223, 0.6128, 0.663], ["O", 0.017, 0.5718, 0.7451], ["O", 0.0492, 0.033, 0.7747], ["Mg", 0.2069, 0.9548, 0.753], ["O", 0.9691, 0.7647, 0.5704], ["O", 0.2358, 0.8701, 0.808], ["O", 0.9978, 0.7784, 0.7861], ["O", 0.7645, 0.7031, 0.7227], ["N", 0.1514, 0.3084, 0.7553], ["O", 0.2496, 0.9814, 0.6577], ["Hf", 0.6864, 0.2929, 0.7491], ["Mg", 0.9029, 0.1073, 0.5541], ["Hf", 0.1303, 0.5906, 0.9061], ["Hf", 0.8992, 0.4077, 0.9074], ["Hf", 0.2596, 0.2079, 0.702], ["N", 0.8864, 0.8128, 0.9701], ["O", 0.768, 0.2848, 0.8953], ["O", 0.8492, 0.8279, 0.8656], ["Mg", 0.41, 0.8025, 0.7926], ["N", 0.1971, 0.6024, 0.665], ["N", 0.5149, 0.243, 0.8734], ["Hf", 0.2749, 0.7808, 0.6715], ["Hf", 0.0482, 0.979, 0.6571], ["N", 0.4479, 0.139, 0.6801], ["Hf", 0.1709, 0.4794, 0.7206], ["N", 0.3887, 0.851, 0.7252], ["N", 0.2702, 0.4953, 0.9428], ["O", 0.7592, 0.0117, 0.5771], ["O", 0.5065, 0.9683, 0.5886], ["Hf", 0.4451, 0.0904, 0.9096], ["Mg", 0.1616, 0.1667, 0.5679], ["Hf", 0.2489, 0.4236, 0.6277], ["O", 0.1568, 0.7987, 0.6139], ["N", 0.1706, 0.268, 0.5108], ["N", 0.5167, 0.5166, 0.8739], ["O", 0.6757, 0.5442, 0.5698], ["Mg", 0.9086, 0.4959, 0.7978], ["N", 0.0848, 0.5358, 0.836], ["N", 0.3867, 0.8777, 0.4634], ["O", 0.9473, 0.5941, 0.9121], ["Hf", 0.4259, 0.5323, 0.8065], ["O", 0.8051, 0.01, 0.8107], ["Hf", 0.8078, 0.7111, 0.9165], ["N", 0.3323, 0.3782, 0.6922], ["O", 0.0761, 0.1418, 0.6909], ["O", 0.5553, 0.9093, 0.7922], ["Hf", 0.4267, 0.2128, 0.8153], ["O", 0.0598, 0.0099, 0.8712], ["Hf", 0.8032, 0.6812, 0.5591], ["O", 0.6158, 0.0241, 0.8879], ["Hf", 0.1311, 0.3624, 0.8312], ["Hf", 0.9478, 0.733, 0.7195], ["Hf", 0.411, 0.8881, 0.5337], ["O", 0.5036, 0.6857, 0.9595], ["O", 0.1358, 0.7599, 0.8774], ["O", 0.5666, 0.1562, 0.7705], ["N", 0.9055, 0.3925, 0.4807], ["O", 0.3235, 0.3685, 0.8254], ["O", 0.6266, 0.9198, 0.6904], ["Hf", 0.9445, 0.2617, 0.6466], ["Hf", 0.7708, 0.5187, 0.6878], ["O", 0.2691, 0.5787, 0.7656], ["Mg", 0.789, 0.3924, 0.5723], ["O", 0.9588, 0.3066, 0.8115], ["O", 0.6141, 0.5917, 0.6678], ["O", 0.7774, 0.7592, 0.5008], ["O", 0.4334, 0.4676, 0.6126], ["Hf", 0.4904, 0.0138, 0.731], ["N", 0.5333, 0.0244, 0.5023], ["N", 0.3696, 0.2521, 0.9509], ["O", 0.531, 0.2143, 0.5972], ["O", 0.8378, 0.0369, 0.9477], ["O", 0.5686, 0.3813, 0.7967], ["O", 0.8768, 0.0804, 0.649], ["O", 0.0139, 0.0025, 0.5074], ["O", 0.0516, 0.024, 0.5921], ["O", 0.8025, 0.488, 0.8524], ["Hf", 0.5326, 0.6237, 0.603], ["O", 0.4124, 0.4971, 0.4957], ["O", 0.6097, 0.6264, 0.4648], ["O", 0.4126, 0.8846, 0.8914], ["N", 0.0877, 0.3576, 0.8999], ["O", 0.3258, 0.1013, 0.7559], ["O", 0.0813, 0.3838, 0.664], ["O", 0.7048, 0.77, 0.6063], ["Hf", 0.9985, 0.1994, 0.7582], ["O", 0.7395, 0.5484, 0.9475], ["Hf", 0.4863, 0.3135, 0.6533], ["Hf", 0.3772, 0.0719, 0.6198], ["Hf", 0.564, 0.7383, 0.7086], ["Mg", 0.4108, 0.3949, 0.9079], ["O", 0.9053, 0.8567, 0.6658], ["Hf", 0.2333, 0.9257, 0.8769], ["Mg", 0.0262, 0.042, 0.9341], ["O", 0.2725, 0.9948, 0.5598], ["O", 0.7849, 0.4535, 0.7506], ["O", 0.1114, 0.8447, 0.7074], ["O", 0.3286, 0.0915, 0.8534], ["O", 0.9202, 0.5336, 0.5702], ["N", 0.9772, 0.2686, 0.5807], ["O", 0.6425, 0.7525, 0.8806], ["Hf", 0.7522, 0.9312, 0.6385], ["Hf", 0.6206, 0.1104, 0.5517], ["N", 0.2265, 0.0087, 0.9409], ["Hf", 0.0454, 0.3986, 0.5335], ["O", 0.3814, 0.8745, 0.9902], ["N", 0.1138, 0.655, 0.9751], ["O", 0.8416, 0.221, 0.7249]]}, "structure_after_r2scan": {"lattice_angstrom": [[10.88, 0.0, 0.0], [0.0, 10.88, 0.0], [0.0, 0.0, 29.919]], "sites_fractional": [["Si", 0.0443, 0.0459, 0.4541], ["Si", 0.1916, 0.2167, 0.4587], ["Si", 0.0031, 0.4893, 0.4494], ["Si", 0.2676, 0.7933, 0.4548], ["Si", 0.4921, 0.9916, 0.4508], ["Si", 0.7934, 0.2896, 0.4724], ["Si", 0.5047, 0.5263, 0.4542], ["Si", 0.7236, 0.7237, 0.4535], ["Si", 0.1274, 0.3641, 0.4039], ["Si", 0.3676, 0.1383, 0.4127], ["Si", 0.1216, 0.8869, 0.4085], ["Si", 0.3653, 0.6331, 0.4084], ["Si", 0.6313, 0.375, 0.4178], ["Si", 0.8754, 0.1358, 0.4162], ["Si", 0.632, 0.8775, 0.407], ["Si", 0.8753, 0.6257, 0.4082], ["Si", 0.9943, 0.2455, 0.3631], ["Si", 0.2544, 0.0062, 0.3644], ["Si", 0.0004, 0.753, 0.3645], ["Si", 0.2501, 0.4998, 0.3635], ["Si", 0.5034, 0.2546, 0.3677], ["Si", 0.7578, 0.0069, 0.3657], ["Si", 0.5, 0.752, 0.364], ["Si", 0.748, 0.4962, 0.3658], ["Si", 0.125, 0.125, 0.3182], ["Si", 0.375, 0.375, 0.3182], ["Si", 0.125, 0.625, 0.3182], ["Si", 0.375, 0.875, 0.3182], ["Si", 0.625, 0.125, 0.3182], ["Si", 0.875, 0.375, 0.3182], ["Si", 0.625, 0.625, 0.3182], ["Si", 0.875, 0.875, 0.3182], ["Si", 0.0, 0.0, 0.2727], ["Si", 0.25, 0.25, 0.2727], ["Si", 0.0, 0.5, 0.2727], ["Si", 0.25, 0.75, 0.2727], ["Si", 0.5, 0.0, 0.2727], ["Si", 0.75, 0.25, 0.2727], ["Si", 0.5, 0.5, 0.2727], ["Si", 0.75, 0.75, 0.2727], ["Si", 0.125, 0.375, 0.2273], ["Si", 0.375, 0.125, 0.2273], ["Si", 0.125, 0.875, 0.2273], ["Si", 0.375, 0.625, 0.2273], ["Si", 0.625, 0.375, 0.2273], ["Si", 0.875, 0.125, 0.2273], ["Si", 0.625, 0.875, 0.2273], ["Si", 0.875, 0.625, 0.2273], ["Si", 0.0, 0.25, 0.1818], ["Si", 0.25, 0.0, 0.1818], ["Si", 0.0, 0.75, 0.1818], ["Si", 0.25, 0.5, 0.1818], ["Si", 0.5, 0.25, 0.1818], ["Si", 0.75, 0.0, 0.1818], ["Si", 0.5, 0.75, 0.1818], ["Si", 0.75, 0.5, 0.1818], ["Si", 0.125, 0.125, 0.1364], ["Si", 0.375, 0.375, 0.1364], ["Si", 0.125, 0.625, 0.1364], ["Si", 0.375, 0.875, 0.1364], ["Si", 0.625, 0.125, 0.1364], ["Si", 0.875, 0.375, 0.1364], ["Si", 0.625, 0.625, 0.1364], ["Si", 0.875, 0.875, 0.1364], ["Si", 0.0042, 0.9998, 0.0926], ["Si", 0.2515, 0.2492, 0.09], ["Si", 0.0023, 0.4973, 0.0924], ["Si", 0.2455, 0.7537, 0.0926], ["Si", 0.508, 0.9953, 0.0888], ["Si", 0.7415, 0.2479, 0.0881], ["Si", 0.5018, 0.4946, 0.089], ["Si", 0.7508, 0.7487, 0.0899], ["Si", 0.1296, 0.3809, 0.0445], ["Si", 0.3696, 0.1139, 0.046], ["Si", 0.1225, 0.8764, 0.045], ["Si", 0.3694, 0.6261, 0.0499], ["Si", 0.616, 0.3706, 0.0364], ["Si", 0.8724, 0.1118, 0.0479], ["Si", 0.6394, 0.873, 0.0385], ["Si", 0.8736, 0.6138, 0.0483], ["Si", 0.9708, 0.2662, 0.0075], ["Si", 0.2688, 0.9717, 0.996], ["Si", 0.0036, 0.7338, 0.0053], ["Si", 0.228, 0.5505, 0.9974], ["Si", 0.4843, 0.2242, 0.9943], ["Si", 0.8175, 0.9483, 0.9931], ["Si", 0.4767, 0.7622, 0.0053], ["Si", 0.7762, 0.4796, 0.9968], ["O", 0.0524, 0.1908, 0.9696], ["N", 0.8841, 0.3727, 0.9794], ["N", 0.1176, 0.5346, 0.4842], ["N", 0.3662, 0.6752, 0.8396], ["N", 0.227, 0.7738, 0.5112], ["N", 0.1794, 0.5179, 0.5744], ["O", 0.8192, 0.3861, 0.6426], ["Hf", 0.0649, 0.634, 0.6144], ["Hf", 0.4845, 0.6994, 0.8948], ["N", 0.2826, 0.2343, 0.62], ["Hf", 0.1985, 0.3063, 0.9555], ["O", 0.5268, 0.6481, 0.7634], ["Hf", 0.9741, 0.9288, 0.8235], ["O", 0.6338, 0.3577, 0.6953], ["O", 0.4452, 0.7109, 0.5563], ["N", 0.7522, 0.2336, 0.5235], ["Hf", 0.6899, 0.9144, 0.8431], ["O", 0.4564, 0.7357, 0.652], ["O", 0.5774, 0.1302, 0.9666], ["Mg", 0.7209, 0.1416, 0.9262], ["Hf", 0.1814, 0.6884, 0.8115], ["Hf", 0.1145, 0.8826, 0.5521], ["Hf", 0.2672, 0.5858, 0.5186], ["Hf", 0.6506, 0.3912, 0.8589], ["O", 0.9317, 0.6136, 0.6626], ["O", 0.0192, 0.5652, 0.7439], ["O", 0.0621, 0.0355, 0.7763], ["Mg", 0.22, 0.9565, 0.7543], ["O", 0.9759, 0.7671, 0.5708], ["O", 0.2442, 0.8735, 0.8102], ["O", 0.0121, 0.7756, 0.7866], ["O", 0.7769, 0.7056, 0.7233], ["N", 0.1623, 0.3088, 0.756], ["O", 0.2598, 0.986, 0.6587], ["Hf", 0.6973, 0.2942, 0.7498], ["Mg", 0.9101, 0.1098, 0.554], ["Hf", 0.1368, 0.5867, 0.9089], ["Hf", 0.9044, 0.4085, 0.9091], ["Hf", 0.2705, 0.2086, 0.7032], ["N", 0.8906, 0.8121, 0.9726], ["O", 0.7728, 0.2873, 0.8975], ["O", 0.8624, 0.8264, 0.8661], ["Mg", 0.4235, 0.8047, 0.7922], ["N", 0.2037, 0.6069, 0.666], ["N", 0.5248, 0.2431, 0.8734], ["Hf", 0.2843, 0.7842, 0.672], ["Hf", 0.0592, 0.9798, 0.6574], ["N", 0.4569, 0.1412, 0.6809], ["Hf", 0.1775, 0.4815, 0.7206], ["N", 0.3987, 0.8551, 0.7261], ["N", 0.2749, 0.4893, 0.9464], ["O", 0.7673, 0.0147, 0.5783], ["O", 0.5128, 0.9658, 0.5887], ["Hf", 0.4594, 0.091, 0.9095], ["Mg", 0.1694, 0.1659, 0.5685], ["Hf", 0.2591, 0.4221, 0.6274], ["O", 0.1627, 0.8043, 0.6154], ["N", 0.1739, 0.2665, 0.5115], ["N", 0.5252, 0.5171, 0.8747], ["O", 0.6843, 0.5445, 0.5708], ["Mg", 0.9157, 0.4996, 0.7987], ["N", 0.0958, 0.5387, 0.8377], ["N", 0.3922, 0.8791, 0.4633], ["O", 0.9547, 0.5952, 0.9135], ["Hf", 0.4368, 0.5324, 0.805], ["O", 0.8188, 0.0104, 0.8109], ["Hf", 0.8164, 0.7119, 0.9177], ["N", 0.3429, 0.3791, 0.6926], ["O", 0.0862, 0.1431, 0.6916], ["O", 0.5691, 0.9092, 0.7935], ["Hf", 0.4348, 0.2142, 0.8154], ["O", 0.0669, 0.0045, 0.873], ["Hf", 0.8109, 0.6817, 0.5601], ["O", 0.6305, 0.0254, 0.8883], ["Hf", 0.1387, 0.3649, 0.8314], ["Hf", 0.961, 0.7324, 0.7197], ["Hf", 0.4173, 0.888, 0.5347], ["O", 0.504, 0.6853, 0.9601], ["O", 0.1622, 0.754, 0.8812], ["O", 0.5785, 0.1568, 0.7715], ["N", 0.9106, 0.3937, 0.4811], ["O", 0.3313, 0.3692, 0.8275], ["O", 0.6384, 0.9225, 0.6911], ["Hf", 0.9537, 0.2629, 0.648], ["Hf", 0.7823, 0.5205, 0.6891], ["O", 0.2757, 0.5775, 0.7671], ["Mg", 0.7987, 0.3934, 0.5739], ["O", 0.9681, 0.3083, 0.8115], ["O", 0.6264, 0.5921, 0.6682], ["O", 0.7815, 0.7593, 0.5017], ["O", 0.4434, 0.4682, 0.6135], ["Hf", 0.5028, 0.0174, 0.7311], ["N", 0.5394, 0.0241, 0.503], ["N", 0.3782, 0.2492, 0.9511], ["O", 0.5386, 0.2113, 0.5986], ["O", 0.8451, 0.0347, 0.9491], ["O", 0.5744, 0.3818, 0.7968], ["O", 0.8867, 0.0807, 0.6507], ["O", 0.0193, 0.0028, 0.5074], ["O", 0.0586, 0.0272, 0.5924], ["O", 0.8113, 0.4892, 0.8539], ["Hf", 0.5413, 0.6241, 0.6037], ["O", 0.4198, 0.4943, 0.4972], ["O", 0.6122, 0.6281, 0.4657], ["O", 0.4222, 0.8883, 0.8945], ["N", 0.0937, 0.3602, 0.9009], ["O", 0.3384, 0.1036, 0.7579], ["O", 0.0927, 0.383, 0.6647], ["O", 0.7146, 0.7709, 0.6074], ["Hf", 0.0093, 0.2, 0.7583], ["O", 0.7459, 0.5497, 0.9487], ["Hf", 0.4979, 0.3155, 0.6542], ["Hf", 0.3877, 0.0748, 0.6198], ["Hf", 0.5764, 0.74, 0.7083], ["Mg", 0.4185, 0.3955, 0.9087], ["O", 0.9166, 0.8567, 0.6663], ["Hf", 0.2441, 0.9292, 0.8788], ["Mg", 0.0326, 0.0377, 0.9359], ["O", 0.2794, 0.9953, 0.5603], ["O", 0.7889, 0.4566, 0.7527], ["O", 0.1221, 0.848, 0.7087], ["O", 0.3386, 0.0935, 0.8547], ["O", 0.9289, 0.5348, 0.5705], ["N", 0.9823, 0.2712, 0.5815], ["O", 0.6532, 0.7558, 0.8826], ["Hf", 0.7641, 0.9324, 0.6394], ["Hf", 0.6286, 0.1109, 0.5519], ["N", 0.2282, 0.01, 0.9431], ["Hf", 0.0523, 0.3992, 0.5351], ["O", 0.382, 0.8724, 0.9921], ["N", 0.1162, 0.6489, 0.9785], ["O", 0.854, 0.2283, 0.7243]]}, "definitions": "The barrier for holes is the channel's valence edge less the insulator's, and that for electrons is the insulator's conduction edge less the channel's. By our own rule, the glass's valence edge passes over one filled level for every 20 anions, which in oxides usually puts it 0.2 to 0.7 eV under the highest, and with nitrogen can put it further. Its conduction edge passes over up to as many empty levels that are spread over fewer than ten atoms.", "run_times": ["r²SCAN and HSE06 on the channel's crystal in our DFT code (8 atoms): 26 s on 16 vCPUs (Intel Xeon).", "melt, quench and vibrations of the glass with PET-MAD, 6 runs (103 atoms): 2,665 to 5,043 s each on 4 vCPUs (AMD EPYC).", "r²SCAN relaxation of the glass in our DFT code, 6 runs (103 atoms): 160 to 564 s each on 16 vCPUs (AMD EPYC, Intel Xeon).", "levels of the glass in our DFT code, once with HSE06 and twice with dielectric-dependent PBE0, 6 runs (103 atoms): 505 to 885 s each on 16 vCPUs (AMD EPYC, Intel Xeon).", "melt and quench of the insulator on the channel with PET-MAD, 10 runs (220 atoms): 639 to 3,434 s each on 16 vCPUs (AMD EPYC, Intel Xeon).", "r²SCAN relaxation of the stack in our DFT code, 10 runs (220 atoms): 149 to 372 s each on 16 vCPUs (AMD EPYC, Intel Xeon)."]}